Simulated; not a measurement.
{"formula": "Ba3Sr2Pt", "space_group": "Immm", "property": "magnetic moments under pressure", "method": {"name": "r²SCAN, from cells of slightly less and more volume with the shape and atoms relaxed, at 0 K", "program": "dft", "known_error": "In our tests of r²SCAN on three strongly magnetic metals, the net moment's fall with pressure was within 12% of the measured one in two of them, but three times too small in YFe₂, and in 29 crystals whose d ln m/d ln V was 1 or more, another meta-GGA found no magnetic order in half, and typically differed by a factor of two in the rest."}, "notes": ["The values leave out spin–orbit coupling."], "caution": "The crystal's structure or ground state is in some doubt; see the notes after the results.", "values": {"log_moment_slope_with_log_volume": 0.8, "hydrostatic_bulk_modulus_GPa": 13.1}, "structure": {"cell": {"a": 4.512, "b": 6.292, "c": 22.51}, "sites": [["Ba", "2a", 0, 0, 0], ["Ba", "4i", 0, 0, 0.4039], ["Sr", "4i", 0, 0, 0.204], ["Pt", "2d", 0.5, 0, 0.5]], "relaxed_in": "r²SCAN", "starting_structure": "a calculated one from the Alexandria database"}, "ground_state": {"method": "r²SCAN", "program": "dft", "energy_above_hull_meV_per_atom": 37, "magnetic_order": "ferromagnetic", "kind_of_order_is_decided_in_this_method": false}, "notes_on_the_results": {"notes": ["With 2% less and more volume (steps of 0.02 in ln V), and the shape and atoms relaxed, in the same magnetic order, the pressure changes by +0.27 and −0.25 GPa, which is a bulk modulus of 13.1 GPa. Each 1% of volume changes a by 0.36%, b by 0.21% and c by 0.43%.", "The integral of the spin density's size, which is 0.17 μB per atom, changes by −1.56% when squeezed and by +1.64% when stretched, so d ln m/d ln V is 0.80. The net moment changes by +0.005 and −0.013 μB per formula unit.", "The remaining notes are on the crystal's structure and ground state.", "The magnetic order is undecided, since a rougher run with opposed spins, which are slight within the atomic spheres, ended near or below parallel spins and wasn't followed up. DFT often gives a metal weak moments that the real one lacks, so this one's may not be real."]}, "run_times": {"this_property": ["r²SCAN relaxation in a fixed cell, 6 runs (6 atoms, 336 k-points, spin-polarised): from 29 s (1 step) to 70 s (3 steps) on 16 vCPUs, summing to 4.7 min."]}}